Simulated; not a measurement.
{"step": "AlHCl2* → AlCl2* + H*", "face": "Al₃Ti(110)", "about": "Part of a network of reactions for the thermal atomic layer deposition of Al3Ti on itself. The slab was cut from the crystal at rev-vdW-DF2's lattice (a = 3.833, c = 8.610 Å), and is 8.1 Å thick, with its lowest 57% of atoms held and Al outermost. In rev-vdW-DF2 it had the lowest surface energy of 23 endings of 9 low-index faces that aren't polar, each in its smallest cell, at chemical potentials midway between those of the film's equilibria with its two neighbouring solids. In rev-vdW-DF2's tests of this slab with Cl, CO and an adatom, a finer k-mesh than the energies' moved an energy of adsorption by up to 0.03 eV (1.9%), a wider cell (where the site was the same) by 0.007 eV (0.5%), and more held layers by 0.07 eV (4.5%), where the percentages are of those energies' mean size.", "method": "Plane-wave PAW DFT in our DFT code. rev-vdW-DF2 made the structures and vibrations, from starts that learned potentials proposed, and r²SCAN+rVV10, optB88-vdW and RPBE are single points on those structures. optB88-vdW is close kin to rev-vdW-DF2, so their agreement shows little, and RPBE has no dispersion, so it binds large fragments too weakly. A star marks what is adsorbed. Each fragment is alone in its cell on a clean face, where a film that grows is crowded and rough. Energies are electronic, with no zero-point energy unless they say so. The slab is Al66Ti18, with its lowest 48 atoms held, in a cell of 1.40 nm² by 25 Å, with a dipole correction. Its k-mesh is 2×2 shifted for structures and 3×3 shifted for energies, which are extrapolated from a Gaussian smearing of 0.2 eV. Each energy had a search for lower electronic states. rev-vdW-DF2's also tested for a magnet, and the other methods have spin only where it found one. Wavenumbers are with the slab held still, so by the reduced mass the stretch of a bond to one of its atoms is too low, by up to about half where that atom is much the lighter. Reactants and products are each at their lowest found, and apart, from runs that aren't among those timed here. Free molecules and solids were relaxed in rev-vdW-DF2 too, in cells and meshes of their own, and each method has one cutoff for them and the slab. Atoms count as bonded within 1.22 times the sum of their covalent radii plus 0.1 Å, and hollows of different stacking aren't told apart.", "search": "The learned potential PET-MAD began 18 scans and 40 guesses with the bonds half made, and refined the lowest, which it also tried at 24 other places. Another learned potential climbed from 32 copies of the lowest tops. DFT tried 4 of the lowest paths, and a lower one may exist. Moves between sites and conformers are taken to be faster than the step. One calculator jumped between all these structures, which is the likely cause of any warning on its trajectory's energy.", "known_errors": ["Against 15 barriers of small molecules on Ru, Rh, Ir and NiAl, derived from measurements (three are those of functionals that match molecular beams, one of them RPBE), the mean absolute error was 0.41 eV (46% of the mean size) in rev-vdW-DF2, 0.50 (55%) in r²SCAN+rVV10, 0.35 (39%) in optB88-vdW and 0.16 (18%) in RPBE. On average rev-vdW-DF2 put the 7 from the gas 0.56 eV (77%) too low, the 5 splittings on the surface 0.29 eV (31%) too low and the 3 recombinations 0.28 eV (22%) too high. In rev-vdW-DF2, 29 differences between them of over 0.2 eV (0.87 on average) were 58% off, and 86% had the right sign. So rev-vdW-DF2 missed our pass mark (0.2 eV and 25%, with differences under 50% off and 85% right in sign). RPBE met it. Trends between faces are barely tested. No measured case had a halogen, a precursor or a large ligand, or was on Mo or a silicide.", "In all 26 whole reactions that were checked against tabulated enthalpies (of metal halides, carbonyls and RuO₄), all four methods put the way from the gaseous precursor to the film too far uphill, by a mean 1.6 to 1.9 eV a molecule (47% to 57% of the mean size). Their spread doesn't show this error, and how it's shared among the steps is unknown.", "A random 162 steps were searched again on PET-MAD alone, about three times as hard and from another seed. In rev-vdW-DF2 its top was over 0.1 eV lower (about 14% of a typical barrier) in 24, and that much higher in 11. Only 10 of the lower ones were converged saddles that lead to the products, and those were at most 0.5 eV lower.", "As a test of the program alone, VASP made r²SCAN+rVV10 single points on the same structures for 1099 steps of smaller fragments without spin. Its barriers differed from our DFT code's by a mean 0.004 eV (0.6% of their mean size), and by at most 0.03."], "outcome": "The top is a saddle that was converged on DFT's forces, with a negative curvature along its mode. DFT relaxations from its two sides gave the structures before and after it. Those could stop at 0.05 eV/Å, so either may be a shelf and no true minimum.", "top_above_the_reactants_eV": {"rev-vdW-DF2": 0.4, "r²SCAN+rVV10": 0.45, "optB88-vdW": 0.42, "RPBE": 0.39, "range": "0.06 eV, 14% of their mean size (0.05 eV without RPBE)"}, "top_above_the_free_molecule_eV": {"rev-vdW-DF2": -1.55, "r²SCAN+rVV10": -1.67, "optB88-vdW": -1.48, "RPBE": -0.88, "range": "0.79 eV, 57% of their mean size (0.19 eV without RPBE)", "signs": "agree"}, "reaction_energy_eV": {"rev-vdW-DF2": 0.02, "r²SCAN+rVV10": 0.05, "optB88-vdW": 0.06, "RPBE": 0.07, "range": "0.05 eV, of values near zero (0.04 eV without RPBE)", "signs": "too near zero to tell"}, "rates": {"about": "By transition-state theory, at kT/h over the highest in free energy of the top and the two sides, with no tunnelling, diffusion or count of equivalent paths. Where two fragments meet, a constant is per site, and is to be multiplied by both coverages. The adsorbate's atoms vibrate harmonically on a rigid slab, with imaginary modes and those under 50 cm⁻¹ raised to that, which understates the entropy of what is loosely bound.", "°C": [200, 300, 400], "forward": {"rev-vdW-DF2_zero_point_change_to_the_top_eV": -0.07, "rev-vdW-DF2_prefactor_over_the_top_at_300_°C_per_s": "2.4e+13", "log10_rate_constant_per_s": {"rev-vdW-DF2": [9.8, 10.5, 11.0], "r²SCAN+rVV10": [9.3, 10.1, 10.6], "optB88-vdW": [9.6, 10.3, 10.8], "RPBE": [9.9, 10.6, 11.1], "range": [0.6, 0.5, 0.5], "range_without_RPBE": [0.5, 0.4, 0.4]}}, "backward": {"rev-vdW-DF2_zero_point_change_to_the_top_eV": -0.05, "rev-vdW-DF2_prefactor_over_the_top_at_300_°C_per_s": "1.1e+13", "log10_rate_constant_per_s": {"rev-vdW-DF2": [9.5, 10.1, 10.6], "r²SCAN+rVV10": [9.3, 10.0, 10.5], "optB88-vdW": [9.7, 10.3, 10.8], "RPBE": [10.1, 10.6, 11.1], "range": [0.8, 0.6, 0.6], "range_without_RPBE": [0.4, 0.3, 0.3]}}, "from_the_gas": {"about": "Of an ideal gas that is trapped at every collision, and then either leaves or takes this step, on 15 sites a nm².", "collisions_per_site_and_s_at_10_Pa": [8100.0, 7400.0, 6800.0], "log10_chance_per_collision": {"rev-vdW-DF2": [0.0, 0.0, 0.0], "r²SCAN+rVV10": [0.0, 0.0, 0.0], "optB88-vdW": [0.0, 0.0, 0.0], "RPBE": [0.0, 0.0, 0.0], "range": [0.0, 0.0, 0.0], "range_without_RPBE": [0.0, 0.0, 0.0]}}}, "in_rev-vdW-DF2": {"apart": {"AlHCl2*": "Al to 4 Al and 1 Ti; Cl to 1 Al (×2); H to 1 Al", "AlCl2*": "Al to 4 Al and 1 Ti; Cl to 1 Al", "H*": "H to 2 Al and 1 Ti"}, "along_the_path": {"before": {"eV_against_the_top_on_the_structures_mesh": -0.41, "parting_Al1–H4_Å": 1.8, "bonded": "Al to 4 Al and 1 Ti; Cl to 1 Al (×2); H to 1 Al"}, "top": {"eV_against_the_top_on_the_structures_mesh": 0.0, "parting_Al1–H4_Å": 2.85, "bonded": "Al to 4 Al and 1 Ti; Cl to 1 Al (×2); H to 1 Al"}, "after": {"eV_against_the_top_on_the_structures_mesh": -0.09, "parting_Al1–H4_Å": 3.41, "bonded": "Al to 4 Al and 1 Ti; Cl to 1 Al (×2); H to 2 Al"}}, "at_the_top": {"bonds_to_the_slab_Å": {"Al1–Ti(s)": [2.59], "Al1–Al(s)": [2.81, 2.86, 2.88, 2.93], "Cl2–Al(s)": [2.73], "Cl3–Al(s)": [2.62], "H4–Al(s)": [1.68]}, "own_bonds_Å": {"Al1–Cl2": 2.22, "Al1–Cl3": 2.24}, "bader_charge_e": -1.44, "bader_charges_e": {"Al1": 0.97, "Cl2": -0.84, "Cl3": -0.85, "H4": -0.73}, "work_function_eV": {"clean": 4.3, "with_it": 4.6}, "d_band_centre_of_the_bonded_atoms_when_clean_eV": 1.23, "largest_move_of_a_slab_atom_Å": 0.09, "wavenumbers_cm-1": "483i 39 60 62 115 119 177 186 392 409 420 1465", "structure_Å": "Al1 0.00 0.00 1.29; Cl2 1.25 -1.25 2.63; Cl3 -1.20 1.41 2.55; H4 -2.20 -1.81 1.42; Ti(s) 0.06 0.03 -1.30; Al(s) -1.31 -2.14 0.03; Al(s) 1.43 2.17 -0.05; Al(s) 1.47 -2.16 0.06; Al(s) -1.35 2.19 0.05"}}, "notes": ["No barrier was sought between the gas and its adsorbed state."], "run_times": ["a search for a fragment's poses with the learned potential PET-MAD (88 atoms): 349 s on 16 vCPUs (AMD EPYC).", "a search for a step's saddles with the learned potential PET-MAD (88 atoms): 642 s on 16 vCPUs (AMD EPYC).", "rev-vdW-DF2 search for a saddle and its ends in our DFT code, with the learned potential PET-MAD choosing the steps, 2 runs (88 atoms): 218 to 608 s each on 16 vCPUs (AMD EPYC).", "rev-vdW-DF2 relaxation of a slab in our DFT code (84 atoms): 22 s on 16 vCPUs (AMD EPYC).", "rev-vdW-DF2 single point on a slab in our DFT code, with a search for lower electronic states, 3 runs (84 to 88 atoms): 16 to 228 s each on 16 vCPUs (AMD EPYC).", "r²SCAN+rVV10 single point on a slab in our DFT code, with a search for lower electronic states, 2 runs (84 to 88 atoms): 84 to 87 s each on 16 vCPUs (AMD EPYC).", "optB88-vdW single point on a slab in our DFT code, with a search for lower electronic states, 2 runs (84 to 88 atoms): 23 to 124 s each on 16 vCPUs (AMD EPYC, Intel Xeon).", "RPBE single point on a slab in our DFT code, with a search for lower electronic states, 2 runs (84 to 88 atoms): 21 to 23 s each on 16 vCPUs (AMD EPYC).", "searches for saddles and their ends with a learned potential, and not DFT (88 atoms): 25 s on one shared H100.", "rev-vdW-DF2 force constants of an adsorbate by finite differences in our DFT code (88 atoms): 218 s on 16 vCPUs (AMD EPYC)."]}